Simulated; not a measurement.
{"formula": "SrCdTi2O6", "space_group": "C2/c", "property": "electric field gradients and quadrupole couplings", "method": {"name": "r²SCAN", "program": "dft", "known_error": "In our tests on 74 crystals, 83 quadrupole couplings of various elements lay typically 10% from the measured ones, and within 25% four times in five, though small ones can be far off."}, "notes": ["The gradients are for atoms at rest. Vzz is the tensor's principal value of largest size. A coupling is the size of eQVzz/h, for the isotope's tabulated quadrupole moment Q (Stone, IAEA, INDC(NDS)-0833, 2021). A site's number counts its element's sites in the structure's order.", "The remaining notes are on the crystal's structure and ground state.", "In a wide-gap oxide of Ti, V, Nb, Ta, Mo or W, the gap in r²SCAN is typically 0 to 15% below the measured edge of absorption, by our tests."], "structure": {"cell": {"a": 9.336, "b": 11.124, "c": 6.507, "beta": 115.62}, "sites": [["Sr", "4e", 0, 0.1045, 0.25], ["Cd", "4e", 0, 0.7842, 0.25], ["Ti", "8f", 0.1467, 0.426, 0.1862], ["O", "8f", 0.1073, 0.2729, 0.096], ["O", "8f", 0.1151, 0.4618, 0.4522], ["O", "8f", 0.139, 0.0717, 0.6745]], "relaxed_in": "r²SCAN", "starting_structure": "a calculated one from the Alexandria database"}, "values": {"sites": {"Sr": {"Vzz_1e21_V_per_m2": 8.78, "asymmetry": 0.12, "isotope": "87Sr", "quadrupole_coupling_size_MHz": 64.8, "highest_NQR_line_MHz": 10.8}, "Cd": {"Vzz_1e21_V_per_m2": -13.4, "asymmetry": 0.43}, "Ti": {"Vzz_1e21_V_per_m2": -1.63, "asymmetry": 0.31, "Vzz_axis": "at 55° to its shortest bond (to O)", "isotope": "49Ti", "quadrupole_coupling_size_MHz": 9.75, "highest_NQR_line_MHz": 2.07}, "O1": {"Vzz_1e21_V_per_m2": 5.09, "asymmetry": 0.47, "isotope": "17O", "quadrupole_coupling_size_MHz": 3.15, "highest_NQR_line_MHz": 0.908}, "O2": {"Vzz_1e21_V_per_m2": 2.24, "asymmetry": 0.66, "isotope": "17O", "quadrupole_coupling_size_MHz": 1.39, "highest_NQR_line_MHz": 0.388}, "O3": {"Vzz_1e21_V_per_m2": 2.89, "asymmetry": 0.36, "isotope": "17O", "quadrupole_coupling_size_MHz": 1.79, "highest_NQR_line_MHz": 0.524}}}, "ground_state": {"method": "r²SCAN", "program": "dft", "energy_above_hull_meV_per_atom": 89, "magnetic_order": "none"}, "run_times": {"this_property": ["r²SCAN single point with electric field gradients (20 atoms, 150 k-points): 12 s on 16 vCPUs (Intel Xeon)."]}}